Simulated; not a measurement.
{"material": "amorphous SiO₂/largely crystalline HfO₂ with an oxide layer of 75% Sn and 25% Sr", "family": "dipole layers between amorphous silica and largely crystalline hafnia", "design": {"dopant": "Sr", "codopant": "Sn", "share": 75}, "added_cations_1e14_per_cm2": {"Sn": 5.44, "Sr": 1.81}, "method": "Learned potentials made this structure. NEP89 quenched the two films, and PET-MAD relaxed them, and then, with every mass set to 25 u, melted the middle of the stack at 5000 K, held it at 3200 K for 4.5 ps, cooled it to 1400 K in 9 ps and then to 100 K, and relaxed it. r²SCAN at 500 eV (PAW, Γ point, dipole correction) then relaxed it for up to 12 steps, towards 0.12 eV/Å. Atoms tagged 0 stayed where the potentials put them, and those tagged 2 moved as one body. The undoped stacks' and crystalline oxides' values were calculated beforehand in the DFT code, with the same PAW files. A threshold shift is the vacuum step of a blank, which is the same stack with a layer of HfO₂, less this stack's.", "check_against_measurements": "This method missed its check: for six elements, differences between mean shifts were 0.32 V off, where 0.25 was allowed and predicting no change gives 0.44. That supports a large change's direction, and not its size. The other quantities are unchecked. No measured shift was compared for Sn. Measured with Sr alone, in other stacks: the most negative of five caps of unknown dose (Kirsch et al., Applied Physics Letters, 2008), whose shifts were 0.25 to 0.6 V in size (Sivasubramani et al., VLSI Symposium 2007).", "limits": "There is no silicon channel, gate metal or fixed charge, and the layer was put at the interface by hand. The potentials have no explicit long-range electrostatics. PET-MAD's energies favour large dipoles more than r²SCAN's do, so it probably exaggerates differences between layers. The slab's free faces can set its gap. The melt's height is fixed by an assumed volume for each oxide, which the added thickness mostly repeats.", "note": "This is one small glass. Its step scatters from glass to glass by 0.6 to 1.2 V, depending on the layer, so only the mean of many is a prediction. A state's shares are as the DFT code divides it among the atoms, and another division would give other shares.", "zero_of_the_shifts": "The blank only adds HfO₂ to HfO₂, which should shift nothing, yet its vacuum step lies 0.26 ± 0.05 V from that of the stack with no layer, for an unknown cause. So the zero of these shifts is unsure by about that much, and those from the blank were mostly more negative than the measured ones.", "threshold_shift_of_all_cells_V": {"mean": -0.288, "standard_error": 0.073, "cells": 123, "mean_from_the_stack_with_no_layer": -0.022}, "r2SCAN": {"vacuum_step_hafnia_less_silica_eV": -1.656, "slab_gap_eV": 2.357, "highest_filled_state_shares": {"O": 0.93, "Si": 0.05, "Hf": 0.0, "Sn": 0.0, "Sr": 0.02}, "lowest_empty_state_shares": {"O": 0.6, "Si": 0.01, "Hf": 0.05, "Sn": 0.33, "Sr": 0.01}, "threshold_shift_V": 0.011, "largest_force_left_eV_per_angstrom": 0.086, "dopants": {"Sn": {"effective_coordination_number": 4.8, "oxygen_bond_angstrom": 2.024, "share_of_its_oxygens_on_Si": 0.14, "share_of_its_oxygens_on_Hf": 0.57}, "Sr": {"effective_coordination_number": 5.12, "oxygen_bond_angstrom": 2.561, "share_of_its_oxygens_on_Si": 0.3, "share_of_its_oxygens_on_Hf": 0.5}}, "Si_O_Si_bridges": 46, "oxygens_on_one_Si": 4, "O_O_bonds": 0}, "structure_from_the_learned_potentials": {"cell_angstrom": [10.5, 10.5, 29.0], "elements": "O Si Si O O Si Si O O Si O O Si O O O O O Si O O O O O O O O O Si O O Si O O O Si Si O O O Si O O O Si O O Si O O Si Si Si O Si O O O O Si O O Si Si Si O Si Si O O O O O O Hf O Hf Hf O O O O Hf Hf O Hf O O O O O O Hf Hf O O Hf Hf O O Hf O O Hf Hf O O O O Hf Hf O O Hf O O Hf O O O O O Hf O O Hf O Hf O Hf O O O O Hf O O O Hf O O O O Hf Sn Sr Sn Sn Sn O O O O O O Sn O Sn O O Sr O O O O O", "tags": "0111010000010110100011110101010100000000111101111010001110010101110110011122112221212211122212112211221222211112112111221212121112222212112211211111111111111111111111", "positions_angstrom": [[0.079, 10.281, 7.508], [7.413, 3.134, 11.59], [7.127, 5.799, 10.509], [1.153, 3.57, 9.662], [1.404, 2.57, 7.304], [6.642, 3.344, 8.921], [5.028, 10.358, 6.872], [2.867, 2.865, 5.194], [10.083, 4.404, 7.528], [9.795, 4.608, 5.916], [2.537, 8.238, 8.276], [7.679, 2.675, 10.023], [1.362, 2.436, 5.683], [9.231, 8.744, 11.789], [4.782, 0.622, 10.862], [9.0, 10.304, 5.349], [8.134, 7.006, 10.199], [5.268, 10.115, 8.451], [1.043, 3.939, 8.104], [8.203, 4.44, 5.565], [8.503, 9.371, 9.232], [5.78, 6.418, 11.156], [2.618, 0.017, 9.774], [0.593, 8.843, 9.837], [4.459, 1.349, 6.569], [1.022, 10.043, 11.971], [0.972, 0.906, 5.292], [4.333, 8.443, 10.167], [0.024, 10.211, 5.87], [1.567, 4.812, 11.936], [4.045, 9.175, 6.339], [4.725, 2.241, 10.853], [6.815, 3.069, 7.348], [0.403, 8.743, 5.349], [2.076, 5.134, 7.709], [9.358, 0.05, 8.56], [3.682, 5.298, 7.931], [0.218, 3.483, 5.156], [10.279, 6.094, 5.466], [7.656, 1.917, 5.229], [4.355, 6.877, 10.58], [10.092, 9.042, 14.115], [5.838, 2.809, 11.912], [3.248, 2.832, 11.175], [0.621, 7.326, 6.089], [3.966, 5.704, 9.482], [9.616, 1.825, 15.073], [4.241, 10.015, 9.795], [6.805, 9.098, 11.362], [2.228, 7.192, 5.879], [0.128, 8.81, 12.596], [4.264, 2.882, 6.04], [7.805, 0.562, 6.094], [8.265, 0.832, 7.639], [1.087, 10.298, 10.335], [5.191, 2.776, 9.392], [6.777, 4.953, 9.161], [6.435, 10.212, 6.09], [4.238, 3.925, 7.297], [1.708, 6.372, 11.561], [4.31, 6.599, 7.177], [1.286, 6.466, 9.983], [3.308, 7.849, 6.888], [1.73, 3.396, 11.165], [1.156, 7.682, 8.927], [10.334, 0.722, 9.763], [7.058, 3.302, 5.777], [8.085, 8.607, 10.603], [3.257, 6.768, 11.756], [5.545, 3.432, 5.16], [0.199, 7.421, 7.674], [8.331, 2.458, 12.73], [9.759, 7.209, 20.116], [4.738, 8.916, 18.184], [4.25, 3.776, 22.318], [0.368, 3.778, 23.793], [6.087, 9.1, 19.775], [3.277, 7.265, 18.717], [5.665, 5.531, 21.836], [3.135, 5.526, 22.03], [2.81, 0.274, 23.841], [2.265, 8.954, 18.28], [6.913, 2.025, 23.419], [0.722, 5.497, 19.716], [8.387, 5.526, 22.031], [6.914, 9.024, 23.419], [1.007, 6.838, 15.877], [4.688, 2.105, 18.203], [0.853, 7.361, 12.497], [8.059, 7.274, 23.843], [5.618, 3.779, 23.791], [5.662, 2.029, 21.833], [3.387, 3.885, 18.47], [1.664, 9.023, 23.42], [7.413, 2.216, 17.844], [9.748, 3.779, 20.124], [1.664, 5.524, 23.421], [4.251, 7.276, 22.32], [8.408, 4.088, 16.206], [9.962, 5.456, 18.036], [1.664, 2.025, 23.419], [0.368, 0.278, 23.792], [3.801, 4.069, 16.484], [9.501, 3.776, 22.319], [9.5, 7.277, 22.319], [0.368, 7.28, 23.795], [0.413, 2.029, 21.835], [1.057, 10.232, 16.27], [9.889, 0.256, 20.201], [8.518, 7.33, 18.43], [6.008, 5.565, 19.776], [3.136, 9.025, 22.031], [1.776, 7.28, 20.089], [8.536, 3.829, 18.407], [8.06, 0.274, 23.842], [1.818, 0.429, 19.664], [3.964, 2.225, 15.893], [4.549, 3.889, 20.162], [2.809, 7.272, 23.843], [3.136, 2.027, 22.03], [7.112, 7.325, 19.998], [8.386, 9.026, 22.031], [3.412, 0.191, 18.382], [2.81, 3.775, 23.844], [8.836, 7.226, 16.176], [9.5, 0.276, 22.318], [4.494, 0.23, 20.111], [6.058, 1.985, 19.681], [7.035, 0.309, 19.88], [4.249, 0.276, 22.318], [5.618, 0.28, 23.792], [0.415, 5.53, 21.836], [8.386, 2.027, 22.029], [5.617, 7.279, 23.794], [0.675, 9.095, 19.689], [0.414, 9.029, 21.835], [2.198, 5.59, 18.294], [5.856, 2.781, 15.257], [6.915, 5.524, 23.42], [5.665, 9.029, 21.836], [4.549, 7.29, 20.253], [7.092, 3.749, 19.882], [8.06, 3.774, 23.843], [0.504, 1.952, 19.74], [0.07, 8.562, 16.035], [5.895, 5.422, 16.08], [9.96, 5.545, 15.93], [10.115, 2.93, 13.453], [0.803, 1.643, 16.287], [5.881, 7.855, 15.314], [4.372, 0.23, 16.398], [0.767, 2.39, 11.998], [2.421, 1.943, 17.544], [7.249, 0.114, 15.498], [2.154, 2.213, 14.927], [5.929, 9.39, 16.491], [10.214, 2.391, 17.862], [7.615, 2.072, 15.842], [10.448, 4.66, 14.243], [4.718, 5.715, 18.236], [7.448, 8.938, 13.62], [7.717, 4.746, 11.616], [1.773, 3.613, 19.755], [7.394, 5.58, 18.164], [10.079, 8.671, 18.031], [7.253, 8.846, 17.957]]}, "structure_after_r2SCAN": {"cell_angstrom": [10.5, 10.5, 29.0], "elements": "O Si Si O O Si Si O O Si O O Si O O O O O Si O O O O O O O O O Si O O Si O O O Si Si O O O Si O O O Si O O Si O O Si Si Si O Si O O O O Si O O Si Si Si O Si Si O O O O O O Hf O Hf Hf O O O O Hf Hf O Hf O O O O O O Hf Hf O O Hf Hf O O Hf O O Hf Hf O O O O Hf Hf O O Hf O O Hf O O O O O Hf O O Hf O Hf O Hf O O O O Hf O O O Hf O O O O Hf Sn Sr Sn Sn Sn O O O O O O Sn O Sn O O Sr O O O O O", "tags": "0111010000010110100011110101010100000000111101111010001110010101110110011122112221212211122212112211221222211112112111221212121112222212112211211111111111111111111111", "positions_angstrom": [[0.079, 10.281, 7.508], [7.551, 3.122, 11.552], [7.093, 5.786, 10.499], [1.22, 3.576, 9.654], [1.404, 2.57, 7.304], [6.671, 3.338, 8.915], [5.028, 10.358, 6.872], [2.867, 2.865, 5.194], [10.083, 4.404, 7.528], [9.795, 4.608, 5.916], [2.537, 8.238, 8.276], [7.767, 2.706, 9.967], [1.362, 2.436, 5.683], [9.187, 8.722, 11.704], [4.783, 0.602, 10.891], [9.0, 10.304, 5.349], [8.082, 6.987, 10.136], [5.268, 10.115, 8.451], [1.043, 3.939, 8.104], [8.203, 4.44, 5.565], [8.52, 9.326, 9.155], [5.754, 6.394, 11.186], [2.623, 0.017, 9.8], [0.608, 8.844, 9.837], [4.459, 1.349, 6.569], [0.986, 10.025, 11.972], [0.972, 0.906, 5.292], [4.32, 8.434, 10.172], [0.024, 10.211, 5.87], [1.612, 4.788, 11.944], [4.045, 9.175, 6.339], [4.813, 2.221, 10.867], [6.815, 3.069, 7.348], [0.403, 8.743, 5.349], [2.076, 5.134, 7.709], [9.358, 0.05, 8.56], [3.682, 5.298, 7.931], [0.218, 3.483, 5.156], [10.279, 6.094, 5.466], [7.656, 1.917, 5.229], [4.337, 6.871, 10.589], [9.966, 9.038, 14.024], [5.982, 2.726, 11.896], [3.366, 2.89, 11.198], [0.621, 7.326, 6.089], [3.95, 5.703, 9.488], [9.392, 1.826, 15.03], [4.249, 10.01, 9.801], [6.767, 9.112, 11.234], [2.228, 7.192, 5.879], [0.064, 8.786, 12.532], [4.264, 2.882, 6.04], [7.805, 0.562, 6.094], [8.265, 0.832, 7.639], [1.081, 10.303, 10.341], [5.248, 2.716, 9.39], [6.725, 4.948, 9.155], [6.435, 10.212, 6.09], [4.238, 3.925, 7.297], [1.692, 6.357, 11.563], [4.31, 6.599, 7.177], [1.281, 6.459, 9.985], [3.308, 7.849, 6.888], [1.817, 3.387, 11.143], [1.158, 7.678, 8.926], [10.316, 0.71, 9.77], [7.058, 3.302, 5.777], [8.054, 8.585, 10.514], [3.238, 6.78, 11.769], [5.545, 3.432, 5.16], [0.199, 7.421, 7.674], [8.545, 2.48, 12.623], [9.596, 7.272, 19.945], [4.559, 9.021, 17.996], [4.106, 3.853, 22.166], [0.224, 3.856, 23.641], [5.916, 9.191, 19.611], [3.095, 7.336, 18.565], [5.521, 5.608, 21.684], [2.991, 5.603, 21.878], [2.665, 0.352, 23.689], [2.086, 9.024, 18.132], [6.769, 2.102, 23.267], [0.541, 5.569, 19.56], [8.243, 5.603, 21.879], [6.77, 9.102, 23.267], [0.872, 6.846, 15.771], [4.454, 2.177, 18.056], [0.803, 7.339, 12.479], [7.915, 7.351, 23.691], [5.474, 3.856, 23.639], [5.518, 2.106, 21.681], [3.221, 3.971, 18.305], [1.52, 9.1, 23.268], [7.167, 2.318, 17.687], [9.582, 3.872, 19.985], [1.52, 5.602, 23.269], [4.107, 7.353, 22.168], [8.189, 4.146, 16.068], [9.79, 5.483, 17.87], [1.52, 2.102, 23.267], [0.224, 0.356, 23.64], [3.582, 4.11, 16.283], [9.357, 3.853, 22.167], [9.356, 7.354, 22.167], [0.223, 7.357, 23.643], [0.269, 2.107, 21.683], [0.938, 10.243, 16.094], [9.735, 0.312, 20.059], [8.331, 7.408, 18.266], [5.838, 5.651, 19.614], [2.992, 9.102, 21.879], [1.614, 7.356, 19.939], [8.338, 3.897, 18.262], [7.915, 0.352, 23.69], [1.637, 0.539, 19.434], [3.691, 2.302, 15.649], [4.381, 3.976, 20.0], [2.665, 7.35, 23.691], [2.992, 2.105, 21.878], [6.945, 7.414, 19.837], [8.242, 9.104, 21.879], [3.242, 0.272, 18.195], [2.666, 3.852, 23.692], [8.696, 7.267, 16.029], [9.356, 0.354, 22.166], [4.323, 0.294, 19.941], [5.867, 2.068, 19.517], [6.861, 0.4, 19.716], [4.105, 0.354, 22.166], [5.473, 0.357, 23.64], [0.271, 5.607, 21.684], [8.242, 2.104, 21.877], [5.473, 7.356, 23.642], [0.511, 9.171, 19.537], [0.27, 9.106, 21.683], [2.019, 5.666, 18.152], [5.598, 2.785, 15.094], [6.77, 5.602, 23.268], [5.52, 9.106, 21.684], [4.39, 7.37, 20.082], [6.919, 3.831, 19.745], [7.916, 3.852, 23.691], [0.317, 2.032, 19.628], [-0.051, 8.565, 15.92], [5.706, 5.52, 15.849], [9.799, 5.572, 15.771], [10.349, 2.848, 13.49], [0.503, 1.608, 16.248], [5.742, 7.955, 15.145], [4.162, 0.331, 16.192], [0.894, 2.328, 11.929], [2.231, 1.979, 17.264], [7.049, 0.214, 15.372], [1.601, 2.368, 14.716], [5.738, 9.487, 16.32], [9.98, 2.429, 17.781], [7.407, 2.167, 15.683], [10.224, 4.698, 14.09], [4.54, 5.771, 18.058], [7.359, 9.051, 13.497], [7.714, 4.754, 11.597], [1.61, 3.66, 19.55], [7.211, 5.659, 18.01], [9.899, 8.756, 17.88], [7.065, 8.923, 17.786]]}, "run_times": ["melt and quench of 2 cells with the learned potential PET-MAD, 64 runs (166 atoms): 2,169 to 5,450 s each on 4 vCPUs (AMD EPYC, Intel Xeon).", "r²SCAN relaxation, 127 runs (166 atoms): 110 to 1,096 s each on 16 vCPUs (AMD EPYC, Intel Xeon).", "HSE06 single point, 4 runs (166 atoms): 696 to 1,161 s each on 16 vCPUs (Intel Xeon)."]}